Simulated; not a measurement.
{"formula": "ScF3", "space_group": "Pm-3m", "property": "relaxed structure and ground state", "method": {"name": "LAK", "program": "VASP 6.6.1", "in_general": "The crystal is relaxed with density functional theory in VASP, a plane-wave PAW code, using LAK, a meta-GGA functional, with spin. DFT starts from a learned potential's guess (PET-MAD or PET-OMat) where that lies near the starting structure, and from the starting structure too where the guess goes far. A few collinear magnetic orders are tried wherever a moment survives, and the relaxation keeps the starting symmetry unless such an order lowers it. All this is at 0 K, for perfectly ordered crystals, without zero-point energy, spin–orbit coupling, a Hubbard U or long-range dispersion forces. VASP gives the energies, forces and stresses, and our own optimiser moves the atoms and the cell, with the stress corrected for the finite cutoff."}, "values": {"volume_Å3_per_atom": 16.5, "density_g_per_cm3": 2.56, "formation_energy_eV_per_atom": -4.342, "band_gap_eV": 7.07, "least_direct_gap_eV": 7.61, "magnetic_order": "none"}, "structure": {"cell": {"a": 4.041}, "sites": [["Sc", "1a", 0, 0, 0], ["F", "3d", 0.5, 0, 0]], "relaxed_in": "LAK", "starting_structure": "a measured one from the Crystallography Open Database", "before_relaxation": {"space_group": "Pm-3m", "cell": {"a": 4.012}, "sites": [["Sc", "1a", 0, 0, 0], ["F", "3d", 0.5, 0, 0]]}}, "measured": ["Measured at 300 K: a = 4.012 Å (Hu et al., Journal of the American Chemical Society, 2014; COD 4127282). The relaxed volume is 2.2% larger."], "notes_on_the_results": {"notes": ["Relaxed ScF₃: space group Pm-3m, 4 atoms in the primitive cell, 16.50 Å³ per atom, 2.56 g/cm³", "Neighbours: Sc has 6 F at 2.02 Å [ScF₆ octahedron]. F has 2 Sc at 2.02 Å (180° apart).", "Formation energy: −4.342 eV per atom, from hcp Sc (space group P6_3/mmc, ferromagnetic in LAK, unlike the real metal) and F₂ molecules.", "Magnetism: no moments survive from a start with parallel spins.", "Band gap (LAK): 7.07 eV, indirect, from R to Γ. The least direct gap is 7.61 eV, at Γ."]}, "run_times": {"this_calculation": ["VASP, LAK single point, 2 runs (4 atoms): 21 s (5×5×5 k-mesh, spin-polarised, light settings) and 25 s (500 k-points) on 4 vCPUs (AMD EPYC).", "The learned potential PET-OMat, finite-difference Hessian to precondition DFT's relaxation (4 atoms): 8 s on 4 vCPUs (Intel Xeon).", "VASP, LAK relaxation (4 atoms, 5×5×5 k-mesh, 3 steps): 37 s on 4 vCPUs (AMD EPYC).", "VASP, LAK single point with band energies (4 atoms, 128 k-points, bands at 53 k-points): 50 s on 4 vCPUs (AMD EPYC).", "Together these used 9.4 vCPU-minutes."]}}